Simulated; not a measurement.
{"material": "LuPd2Si", "space_group": "Pnma (62)", "method": "Plane-wave PAW DFT in our DFT code, on a perfect, fully ordered crystal, which may really be disordered, or stable only at another pressure or temperature. The main method, r²SCAN, relaxed it at 0 K within its space group, and searched its primitive cell for a lower electronic or magnetic state. Its Fermi surface is in r²SCAN, PBEsol, LAK (the meta-GGA of Lebeda, Aschebrock and Kümmel), HSE06 and r²SCAN with spin–orbit coupling, all from that structure and any moments, with no further search. Spin–orbit coupling is left out unless it's named. The interpolated bands were cut into sheets at a row of energies, for a thermal mean at 295 K, and Chambers's formula was summed over the electrons' semiclassical orbits on them, without magnetic breakdown. Except in any section on phonons, the scattering isn't calculated. Every state is assumed to have either the same mean free path λ or the same relaxation time, whose size then cancels from the weak-field Hall coefficient. In r²SCAN, PBEsol, LAK, HSE06 and r²SCAN with spin–orbit coupling the sheets are the program's coarser ones, since the run with the usual ones failed. The Hall tensors for assumed scattering in r²SCAN, PBEsol, LAK, HSE06 and r²SCAN with spin–orbit coupling, at 295 K, and any bands' parts of them, come instead from further runs, in which our own code summed the weak-field limit of Chambers's formula over the sheets' triangles, with no orbits. Those sheets were cut at the usual accuracy, though in LAK, HSE06 and r²SCAN with spin–orbit coupling without the program's optional refinement.", "definitions": "The Hall tensor R is that of E = (R B) × J, and is negative for electrons. Its mean is a third of its trace. The Hall density is 1/|eR|, from that mean, and counts the carriers only for a single round pocket. ρλ is the resistivity times an equal path, and its mean is that of the mean conductivity. The Hall mobility is the size of the mean R over the mean resistivity, so in an anisotropic metal it mixes directions. It's left out where the anisotropy is extreme, or puts it above the mobility for every choice of axes. The ballistic conductance is per area of the named plane. x lies along a, y in the plane of a and b, and z at right angles to both.", "tests": "Our tests, as shares of a Hall tensor's largest component (or of 0.5e-10 m³/C, if that is more), for assumed scattering: in the main method, finer meshes and sheets moved about 4,000 metals' tensors at 0 K by a median 0.3%, about one in 100 by over 10%, and the worst by 56%. Our own sum over the triangles stands in for the orbits where the usual sheets failed, where ρλ differs over tenfold between directions, or where the tensors at 0 and 295 K lie very far apart. In PBEsol, VASP with BoltzTraP2 repeated 131 cells of up to 8 atoms within a median 2.5% for equal paths and 5% for equal times, though a tenth were over about 20% off, and the worst 73%. The finer settings moved the mean transverse magnetoresistance at 100 T nm by a median 0.3% of itself and up to 20%, where it's over 0.001%. HSE06's k-mesh is twice as coarse as the others', and neither it nor the phonons' meshes were tested.", "lab_check": "Our Hall coefficients missed their lab check, which was fixed beforehand for equal paths. In 15 nonmagnetic compounds at room temperature, two of them silicides and none an aluminide, the main method's differed from the measured ones by a median 59%, with one sign wrong, and 5 of 14 elements' signs were wrong too. For equal times the compounds' differed by 57%, with no sign wrong. With the phonons' own scattering they differed by 39%, with no sign wrong, in the 14 that gave a value. Most of the measurements are of films or were read off figures, and three doubtful ones were left out. Other studies of three of our worst misses, which we looked for only afterwards, differ from those used by up to tenfold and lie nearer to ours, so these figures may overstate our errors up to twofold.", "doubts": ["Some of these results are doubtful; see the notes after them."], "with_the_phonons'_scattering": "Its phonons weren't calculated, so its stability is unchecked too.", "Hall_coefficient_at_295_K_for_assumed_scattering_1e-10_m3_C": {"r²SCAN": {"equal_mean_free_paths": {"field along a": -3.31, "field along b": -3.37, "field along c": -6.71, "mean": -4.46}, "equal_relaxation_times": {"field along a": -10.1, "field along b": -4.28, "field along c": -4.81, "mean": -6.38}}, "PBEsol": {"equal_mean_free_paths": {"field along a": -3.11, "field along b": -4.34, "field along c": -6.48, "mean": -4.64}, "equal_relaxation_times": {"field along a": -9.31, "field along b": -5.41, "field along c": -4.59, "mean": -6.44}}, "LAK": {"equal_mean_free_paths": {"field along a": -3.79, "field along b": -1.72, "field along c": -5.64, "mean": -3.72}, "equal_relaxation_times": {"field along a": -10.4, "field along b": -2.63, "field along c": -4.34, "mean": -5.8}}, "HSE06": {"equal_mean_free_paths": {"field along a": -2.5, "field along b": -3.6, "field along c": -8.43, "mean": -4.84}, "equal_relaxation_times": {"field along a": -10.5, "field along b": -5.6, "field along c": -5.66, "mean": -7.26}}, "r²SCAN with spin–orbit coupling": {"equal_mean_free_paths": {"field along a": -2.78, "field along b": -4.36, "field along c": -7.23, "mean": -4.79}, "equal_relaxation_times": {"field along a": -9.73, "field along b": -5.09, "field along c": -4.65, "mean": -6.49}}}, "its_mean_for_equal_paths": {"sign": "All 5 methods with a value have it negative, though they share that assumption.", "range_across_methods_1e-10_m3_C": 1.12, "as_percent_of_their_mean_size": 25.0}, "from_that_mean": {"r²SCAN": {"sign": "as of electrons", "Hall_density_1e22_per_cm3": 1.4, "Hall_density_per_atom": 0.236, "Hall_mobility_for_each_nm_of_path_cm2_V_s": 1.56}, "PBEsol": {"sign": "as of electrons", "Hall_density_1e22_per_cm3": 1.34, "Hall_density_per_atom": 0.227, "Hall_mobility_for_each_nm_of_path_cm2_V_s": 1.64}, "LAK": {"sign": "as of electrons", "Hall_density_1e22_per_cm3": 1.68, "Hall_density_per_atom": 0.283, "Hall_mobility_for_each_nm_of_path_cm2_V_s": 1.32}, "HSE06": {"sign": "as of electrons", "Hall_density_1e22_per_cm3": 1.29, "Hall_density_per_atom": 0.217, "Hall_mobility_for_each_nm_of_path_cm2_V_s": 1.58}, "r²SCAN with spin–orbit coupling": {"sign": "as of electrons", "Hall_density_1e22_per_cm3": 1.3, "Hall_density_per_atom": 0.22, "Hall_mobility_for_each_nm_of_path_cm2_V_s": 1.63}}, "by_band_in_r²SCAN_for_equal_paths": {"about": "The bands near the Fermi level, upwards in energy, but for those with next to no part. Two that a screw axis sticks together on a face of the zone count as one.", "bands": [{"percent_of_the_conductivity": 49.8, "part_of_the_mean_Hall_coefficient_1e-10_m3_C": 8.5}, {"percent_of_the_conductivity": 50.2, "part_of_the_mean_Hall_coefficient_1e-10_m3_C": -13.0}]}, "magnetoresistance": {"about": "The rise of the resistivity in a field, in % and to no finer than 0.001, for equal paths. It depends only on the field times the path. A mean is over fields and currents along x, y and z. These values have no lab check.", "transverse_mean": {"r²SCAN": {"100 T nm": 2.6, "1000 T nm": 63.0}, "PBEsol": {"100 T nm": 2.6, "1000 T nm": 64.0}, "LAK": {"100 T nm": 2.6, "1000 T nm": 62.0}, "HSE06": {"100 T nm": 2.5, "1000 T nm": 68.0}, "r²SCAN with spin–orbit coupling": {"100 T nm": 3.8, "1000 T nm": 78.0}}, "longitudinal_mean": {"r²SCAN": {"100 T nm": 1.3, "1000 T nm": 23.0}, "PBEsol": {"100 T nm": 1.4, "1000 T nm": 23.0}, "LAK": {"100 T nm": 1.5, "1000 T nm": 24.0}, "HSE06": {"100 T nm": 1.3, "1000 T nm": 22.0}, "r²SCAN with spin–orbit coupling": {"100 T nm": 1.3, "1000 T nm": 18.0}}, "in_r²SCAN_at_100_T_nm": {"field along x": {"current along x": 1.8, "current along y": 2.2, "current along z": 3.7}, "field along y": {"current along x": 2.3, "current along y": 1.2, "current along z": 2.2}, "field along z": {"current along x": 2.8, "current along y": 2.0, "current along z": 1.1}}}, "Fermi_surface": {"r²SCAN": {"rho_lambda_1e-16_ohm_m2": {"along a": 35.3, "along b": 18.7, "along c": 43.8, "mean": 28.7}, "mean_speed_1e5_m_s": 4.12, "ballistic_conductance_1e15_S_m2": {"(001)": 0.202, "(100)": 0.226, "(010)": 0.353, "(110)": 0.287, "(101)": 0.217, "(011)": 0.26, "(111)": 0.251}}, "PBEsol": {"rho_lambda_1e-16_ohm_m2": {"along a": 34.3, "along b": 18.6, "along c": 43.4, "mean": 28.3}, "mean_speed_1e5_m_s": 3.86, "ballistic_conductance_1e15_S_m2": {"(001)": 0.205, "(100)": 0.23, "(010)": 0.355, "(110)": 0.291, "(101)": 0.221, "(011)": 0.262, "(111)": 0.254}}, "LAK": {"rho_lambda_1e-16_ohm_m2": {"along a": 35.3, "along b": 17.8, "along c": 46.2, "mean": 28.3}, "mean_speed_1e5_m_s": 4.21, "ballistic_conductance_1e15_S_m2": {"(001)": 0.193, "(100)": 0.227, "(010)": 0.365, "(110)": 0.293, "(101)": 0.214, "(011)": 0.265, "(111)": 0.255}}, "HSE06": {"rho_lambda_1e-16_ohm_m2": {"along a": 40.8, "along b": 19.2, "along c": 46.7, "mean": 30.6}, "mean_speed_1e5_m_s": 5.02, "ballistic_conductance_1e15_S_m2": {"(001)": 0.182, "(100)": 0.201, "(010)": 0.337, "(110)": 0.268, "(101)": 0.2, "(011)": 0.251, "(111)": 0.237}}, "r²SCAN with spin–orbit coupling": {"rho_lambda_1e-16_ohm_m2": {"along a": 36.1, "along b": 19.1, "along c": 45.5, "mean": 29.4}, "mean_speed_1e5_m_s": 4.01, "ballistic_conductance_1e15_S_m2": {"(001)": 0.195, "(100)": 0.22, "(010)": 0.345, "(110)": 0.281, "(101)": 0.212, "(011)": 0.253, "(111)": 0.244}}}, "at_0_K": {"Hall_coefficient_1e-10_m3_C": {"r²SCAN": {"equal_mean_free_paths": {"field along a": -4.0, "field along b": -3.77, "field along c": -7.54, "mean": -5.1}, "equal_relaxation_times": {"field along a": -10.9, "field along b": -3.99, "field along c": -5.0, "mean": -6.63}}}, "largest_change_of_a_component_with_finer_meshes_and_sheets_in_r²SCAN": {"equal_mean_free_paths": {"1e-10_m3_C": 0.018, "percent_of_the_largest_component": 0.2}, "equal_relaxation_times": {"1e-10_m3_C": 0.01, "percent_of_the_largest_component": 0.1}}}, "copper_calculated_likewise": {"Hall_coefficient_at_295_K_1e-10_m3_C": {"with_the_phonons'_scattering": {"r²SCAN": -0.399, "PBEsol": -0.389, "RPBE": -0.477}, "equal_mean_free_paths": {"r²SCAN": -0.357, "PBEsol": -0.358, "LAK": -0.35, "HSE06": -0.375}, "equal_relaxation_times": {"r²SCAN": -0.452, "PBEsol": -0.453, "LAK": -0.444, "HSE06": -0.472}}, "transverse_magnetoresistance_at_100_T_nm_percent": {"r²SCAN": 0.027, "PBEsol": 0.027, "LAK": 0.027, "HSE06": 0.028}}, "structure_in_r²SCAN": {"conventional_cell": {"lengths_A": [7.1621, 6.9518, 5.4223], "angles_deg": [90.0, 90.0, 90.0]}, "primitive_vectors_A": [[7.1621, 0.0, 0.0], [0.0, 6.9518, 0.0], [0.0, 0.0, 5.4223]], "fractional_sites": [["Lu", 0.0263, 0.25, 0.1396], ["Lu", 0.4737, 0.75, 0.6396], ["Lu", 0.9737, 0.75, 0.8604], ["Lu", 0.5263, 0.25, 0.3604], ["Pd", 0.1795, 0.0517, 0.5938], ["Pd", 0.3205, 0.9483, 0.0938], ["Pd", 0.8205, 0.5517, 0.4062], ["Pd", 0.6795, 0.4483, 0.9062], ["Pd", 0.8205, 0.9483, 0.4062], ["Pd", 0.6795, 0.0517, 0.9062], ["Pd", 0.1795, 0.4483, 0.5938], ["Pd", 0.3205, 0.5517, 0.0938], ["Si", 0.3784, 0.25, 0.8616], ["Si", 0.1216, 0.75, 0.3616], ["Si", 0.6216, 0.75, 0.1384], ["Si", 0.8784, 0.25, 0.6384]]}, "notes_on_the_results": {"doubts": ["In r²SCAN its bands' parts of the mean Hall coefficient for equal paths nearly cancel, so unequal scattering could change even its sign.", "In r²SCAN its ρλ differs 2.3-fold between directions, so a polycrystal's Hall coefficient can lie far from this mean."]}, "run_times": ["r²SCAN relaxation of the crystal, with a search for lower electronic states, in our DFT code (16 atoms): 204 s on 32 vCPUs (AMD EPYC).", "r²SCAN Fermi sheets at 295 K, with their orbits in a magnetic field, in our DFT code, in which at least one calculation stopped for want of memory: 1,066 s on 16 vCPUs (Intel Xeon).", "r²SCAN Fermi sheets at 295 K, with their orbits in a magnetic field, in our DFT code (16 atoms): 68 s on 16 vCPUs (AMD EPYC).", "r²SCAN Fermi sheets at 0 K, with their orbits in a magnetic field, in our DFT code, 2 runs (16 atoms): 107 to 247 s each on 16 vCPUs (Intel Xeon).", "PBEsol Fermi sheets at 295 K, with their orbits in a magnetic field, in our DFT code, in which at least one calculation stopped for want of memory: 195 s on 16 vCPUs (AMD EPYC).", "PBEsol Fermi sheets at 295 K, with their orbits in a magnetic field, in our DFT code (16 atoms): 74 s on 16 vCPUs (AMD EPYC).", "LAK Fermi sheets at 295 K, with their orbits in a magnetic field, in our DFT code, in which at least one calculation stopped for want of memory: 591 s on 16 vCPUs (Intel Xeon).", "LAK Fermi sheets at 295 K, with their orbits in a magnetic field, in our DFT code (16 atoms): 123 s on 16 vCPUs (Intel Xeon).", "HSE06 Fermi sheets at 295 K, with their orbits in a magnetic field, in our DFT code, in which at least one calculation stopped for want of memory: 733 s on 16 vCPUs (Intel Xeon).", "HSE06 Fermi sheets at 295 K, with their orbits in a magnetic field, in our DFT code (16 atoms): 89 s on 16 vCPUs (AMD EPYC).", "r²SCAN with spin–orbit coupling Fermi sheets at 295 K, with their orbits in a magnetic field, in our DFT code, in which at least one calculation stopped for want of memory: 718 s on 16 vCPUs (AMD EPYC).", "r²SCAN with spin–orbit coupling Fermi sheets at 295 K, with their orbits in a magnetic field, in our DFT code (16 atoms): 403 s on 16 vCPUs (Intel Xeon).", "r²SCAN Fermi sheets at 295 K, for the sum over their triangles, in our DFT code (16 atoms): 439 s on 16 vCPUs (AMD EPYC).", "PBEsol Fermi sheets at 295 K, for the sum over their triangles, in our DFT code, 2 runs (16 atoms): 138 to 506 s each on 16 vCPUs (AMD EPYC, Intel Xeon).", "LAK Fermi sheets at 295 K, for the sum over their triangles, in our DFT code (16 atoms): 99 s on 16 vCPUs (AMD EPYC).", "HSE06 Fermi sheets at 295 K, for the sum over their triangles, in our DFT code (16 atoms): 254 s on 16 vCPUs (Intel Xeon).", "r²SCAN with spin–orbit coupling Fermi sheets at 295 K, for the sum over their triangles, in our DFT code (16 atoms): 584 s on 16 vCPUs (AMD EPYC)."]}